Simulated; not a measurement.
{"formula": "Y3BiSe6", "space_group": "Cmc2_1", "property": "relaxed structure and formation energy", "method": {"name": "r²SCAN+rVV10", "program": "dft"}, "notes": ["A learned potential took the relaxation's first steps, and DFT finished it. No distortion of lower symmetry was looked for, except any that an order of spins or orbitals brings, so the crystal may be unstable against one.", "The values with spin–orbit coupling rest on a further run, with no atom moved. All the others leave it out. In our tests on four compounds of Pb, formation energies lay 0.12 eV per atom below measured enthalpies on average without the coupling, and 0.03 below with it.", "The hull is built from a list of measured and predicted phases of these elements, in the same method. Most of those were relaxed by a learned potential and then loosely by DFT, which in a few left the potential's cell as it was.", "In our tests the cohesive energies of 22 transition metals missed by 0.4 eV per atom on average, and a compound carries its elements' errors in proportion.", "Without spin–orbit coupling, which lowers free atoms of Tl, Pb, Bi and Po, the cohesive energy is too high.", "A label such as Y1 counts that element's sites, in the structure's order.", "The formation energy is relative to hcp Y (ferromagnetic in r²SCAN+rVV10, unlike the real metal; the moments lower that metal by about 40 meV per Y atom), rhombohedral Bi and trigonal Se.", "Our list of phases has no other structure of this formula, so none was compared.", "Without spin–orbit coupling, the gap in r²SCAN+rVV10 of a compound of Pb, Bi or Po can be far wider than the real one, as it is in PbTe and Bi₂Te₃.", "With spin–orbit coupling a gap in r²SCAN+rVV10 is usually too narrow, so it needn't be nearer the real one than the gap without."], "caution": "Some of these results are doubtful; see the notes after them.", "values": {"formation_energy_eV_per_atom": -1.682, "energy_above_hull_meV_per_atom": 71, "cohesive_energy_eV_per_atom": 4.86, "band_gap_eV": 1.24, "gap_is_direct": false, "least_direct_gap_eV": 1.38, "density_g_per_cm3": 5.81, "volume_Å3_per_atom": 27.12, "magnetic_order": "none", "formation_energy_with_spin_orbit_eV_per_atom": -1.658, "band_gap_with_spin_orbit_eV": 1.07, "least_direct_gap_with_spin_orbit_eV": 1.1, "dimensions_of_bonding": 3, "is_polar": true, "nearest_neighbours_Å": {"Bi–Se": 2.74, "Y–Se": 2.85}, "neighbours": {"Y1 and Y2": "7 Se at 2.85 to 3.17 Å", "Bi": "5 Se at 2.74 to 3.13 Å", "Se1 and Se4": "1 Bi at 2.74 to 2.81 Å and 3 Y at 2.87 to 3.05 Å", "Se2": "4 Y (2 at 2.92 and 2 at 3.17 Å) and 2 Bi at 3.00 and 3.13 Å", "Se3": "4 Y at 2.85 to 2.93 Å"}, "lowest_mixture_of_other_formulas": [{"formula": "Y2Se3", "space_group": "Fddd", "share_of_atoms": 0.75, "formation_energy_eV_per_atom": -2.192, "structure_is_from": "the Materials Project"}, {"formula": "Bi2Se3", "space_group": "R-3m", "share_of_atoms": 0.25, "formation_energy_eV_per_atom": -0.439, "structure_is_from": "the Materials Project"}], "energy_above_that_mixture_meV_per_atom": 71}, "structure": {"cell": {"a": 11.021, "b": 13.909, "c": 7.077}, "sites": [["Y", "4a", 0, 0.0926, 0], ["Y", "8b", 0.185, 0.3992, 0.1018], ["Bi", "4a", 0, 0.3202, 0.6174], ["Se", "4a", 0, 0.2676, 0.234], ["Se", "4a", 0, 0.4926, 0.8714], ["Se", "8b", 0.1664, 0.0347, 0.2948], ["Se", "8b", 0.173, 0.2294, 0.8295]], "relaxed_in": "r²SCAN+rVV10", "before_relaxation": {"source": "a calculated one from the Alexandria database", "space_group": "Cmc2_1", "cell": {"a": 11.118, "b": 14.041, "c": 7.141}, "sites": [["Y", "4a", 0, 0.0931, 0], ["Y", "8b", 0.1852, 0.3993, 0.1001], ["Bi", "4a", 0, 0.3206, 0.6179], ["Se", "4a", 0, 0.2689, 0.232], ["Se", "4a", 0, 0.4929, 0.87], ["Se", "8b", 0.1658, 0.0334, 0.2949], ["Se", "8b", 0.1732, 0.2295, 0.8298]]}}, "notes_on_the_results": {"notes": ["Through its 7 Se, Y1 shares edges with 8 Y and 1 Bi, and corners with 2 Y and 1 Bi. Through its 7 Se, Y2 shares a face with 1 Y, edges with 5 Y and 3 Bi, and corners with 5 Y and 1 Bi. Through its 5 Se, Bi shares edges with 7 Y, and corners with 3 Y and 2 Bi (Bi–Se–Bi 177°).", "No moments survive from a start with parallel spins.", "The band gap is indirect, from the zone-boundary point k = (0, 1, 0) to a point near k = (0, 0, 0.26). The least direct gap lies at the zone-boundary point k = (0, 1, 0). Here k is in the reciprocal axes of the conventional cell.", "Its band edges weren't searched for again with spin–orbit coupling, so its gap with that may be too wide."], "on_the_method": {"known_error": "On compounds with a large volume per atom in our tests, it missed measured formation enthalpies by 0.06 eV per atom and volumes by 1.7% on average. Its competing phases and elements may have used any of our builds. Put on one zero, their energies agreed within 0.13 meV per atom in nine of ten, but about one magnetic run in fifty ended in another state."}}, "run_times": {"relaxation_and_ground_state": ["The learned potential PET-MAD, first guess at the structure, which DFT may not use (20 atoms): 12 s on 4 vCPUs (Intel Xeon).", "r²SCAN+rVV10 single point, 2 runs (20 atoms, 16 k-points): 17 s and 56 s (spin-polarised) on 4 vCPUs (Intel Xeon).", "r²SCAN+rVV10 single point (20 atoms, 90 k-points): 19 s on 16 vCPUs (Intel Xeon).", "r²SCAN+rVV10 relaxation (20 atoms, 16 k-points, 6 steps): 19 s on 16 vCPUs (Intel Xeon).", "r²SCAN+rVV10 single point with band energies, 2 runs (20 atoms, 16 k-points): 19 s (bands at 24 k-points) and 43 s (bands at 48 k-points) on 16 vCPUs (Intel Xeon).", "r²SCAN+rVV10+SOC single point with band energies (20 atoms, 16 k-points, bands at 10 k-points): 51 s on 16 vCPUs (Intel Xeon).", "Together these used 46 vCPU-minutes."]}}